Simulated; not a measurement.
{"formula": "Cu2MgSiTe3S", "space_group": "Cm", "property": "point defect", "of": {"defect": "Co on Mg's site"}, "method": {"name": "DD-RSH-CAM supercell at one k-point, with the atoms held where r²SCAN+rVV10 left them after a search in PBEsol, and corrected for its size", "program": "VASP 6.6.1, with our DFT code for the band gap and the permittivities, and pydefect 0.10.1 for the correction", "known_error": "Only four levels of V to Ni in semiconductors were checked, which were 0.5 eV from measured ones on average and up to 1.2."}, "notes": ["Charges from +3 to −3 were calculated, in a supercell of 48 atoms whose images lie 10.9 Å apart. There, at one mean-value k-point, away from Γ, VASP relaxed 36 defect structures with PBEsol, and then, with r²SCAN+rVV10, the best at each charge that the defect held. A relaxation stops, often at its first step in the second functional, once it is predicted to gain under 4 meV more in the first or 8 meV in the second, and that gain is counted. One that runs out of steps may have up to 50 meV left. The size correction (after Kumagai and Oba) uses a static permittivity of 9.8 to 10.7 by axis.", "Where Co has a partly filled d or f shell, its levels are less sure, since its structures and spins come from semilocal functionals, and a hybrid too can misplace such a shell.", "Only the nearest neighbours are listed, so longer bonds may be left out.", "The remaining notes are on the crystal's structure and ground state.", "r²SCAN+rVV10 puts Cu's and Ag's filled d levels too high, so such a compound's gap is typically 0.6 to 1.1 eV too narrow, and can close."], "caution": "Some of these results are doubtful; see the notes after them.", "values": {"host_band_gap_eV": 1.97, "stable_charges": [0], "transition_levels": []}, "structure": {"cell": {"a": 8.384, "b": 8.391, "c": 6.968, "beta": 125.8}, "sites": [["Cu", "4b", 0, 0.225, 0], ["Mg", "2a", 0.4545, 0, 0.4455], ["Si", "2a", 0.0048, 0, 0.4664], ["Te", "2a", 0.6314, 0, 0.2041], ["Te", "4b", 0.1253, 0.2365, 0.7413], ["S", "2a", 0.0916, 0, 0.2256]], "relaxed_in": "r²SCAN+rVV10", "starting_structure": "a calculated one from the Open Quantum Materials Database"}, "ground_state": {"method": "r²SCAN+rVV10", "program": "our DFT code", "energy_above_hull_meV_per_atom": 87, "magnetic_order": "none"}, "notes_on_the_results": {"notes": ["VASP then ran DD-RSH-CAM on four of the defect's structures and on the perfect cell, with the atoms held. Those are the states that were stable in r²SCAN or might become so, with any other spin that lay lowest in PBEsol but that neither of the two could hold, and the hybrid hasn't tested any other charge. The valence-band top is the perfect cell's highest level, moved by r²SCAN's step from its k-point to the true top, and the gap of 2.0 eV is DD-RSH-CAM's by our DFT code. These values leave out spin–orbit coupling, which narrows the ground state's gap by 0.08 eV. DD-RSH-CAM's share of exact exchange falls from 100% at short range to 12% at long range, which is the inverse of the crystal's electronic permittivity, and is half way between at 0.4 Å. In our tests DD-RSH-CAM gives Cu₂O its measured gap, but makes those of CuCl, CuBr and CuI 0.5 to 0.8 eV too wide.", "The defect is neutral at every Fermi level, with no level found in the gap. No positive state was found to be stable in the gap. No negative state was found to be stable in the gap (though the crossing (0/−1) lies only 0.34 eV inside the conduction band).", "Counting from the valence-band top, the study from r²SCAN+rVV10's energies, in HSE06's gap of 1.7 eV, has (0/−1) at 0.99 eV. That puts (0/−1) 0.73 eV below HSE06's conduction-band bottom.", "At a charge of 0, with three unpaired electrons and 97% of the atoms' spin on one Co, it has 1 S at 2.33 Å and 3 Te at 2.60 to 2.65 Å, where Mg had 1 S at 2.48 Å and 3 Te at 2.78 to 2.82 Å.", "In DD-RSH-CAM some of the charge is in a band at a charge of +1 and −2, so those are left out.", "At a charge of 0, DD-RSH-CAM leaves a force of 0.8 eV/Å, net of any in the perfect cell, on an atom, so that state might gain up to some tenths of an eV by relaxing."]}, "run_times": {"this_property": ["Our DFT code, r²SCAN DFPT permittivity and Born charges with their ground state (8 atoms, 120 k-points, further k-points of its own for the field's response): 58 s on 16 vCPUs (AMD EPYC).", "Our DFT code, RPA@r²SCAN dielectric matrix at one q-point with its ground state (8 atoms, 4 k-points, 829 empty bands, 150 eV screening cutoff): 26 s on 16 vCPUs (AMD EPYC).", "Our DFT code, DD-RSH-CAM single point (8 atoms, 75 k-points): 1.7 min on 16 vCPUs (AMD EPYC).", "Our DFT code, DD-RSH-CAM's screened stand-in single point with band energies (8 atoms, 75 k-points, bands at 5 k-points): 2.4 min on 16 vCPUs (AMD EPYC).", "Our DFT code, r²SCAN single point, 2 runs (8 atoms): 10 s (60 k-points) and 24 s (200 k-points) on 4 vCPUs (AMD EPYC).", "Our DFT code, r²SCAN single point with band energies, 2 runs (8 atoms, 60 k-points): 10 s (bands at 21 k-points) and 30 s (bands at 106 k-points) on 4 vCPUs (AMD EPYC).", "Our DFT code, HSE06 single point with band energies (8 atoms, 75 k-points, bands at 5 k-points): 2.0 min on 16 vCPUs (AMD EPYC).", "Our DFT code, r²SCAN single point with band energies (8 atoms, 100 k-points, bands at 4 k-points): 13 s on 4 vCPUs (AMD EPYC).", "Our DFT code, r²SCAN DFPT Γ-point phonons, permittivity and Born charges with their ground state (8 atoms, 120 k-points, further k-points of its own for the field's response): 71 s on 16 vCPUs (AMD EPYC).", "pydefect, finite-size charge corrections, 42 runs: 2 to 3 s each on 4 vCPUs (AMD EPYC), summing to 94 s.", "Its runs, timed or not, include those on the perfect crystal, and the semilocal search for the defect's structures."]}}